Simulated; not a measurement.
{"formula": "Y2Ni2Sn", "space_group": "Immm", "property": "electron–phonon coupling and superconductivity", "method": {"name": "Harmonic phonons and their coupling to the electrons by linear response in r²SCAN, without spin–orbit coupling, and then the isotropic Eliashberg equations, with an assumed μ* of 0.13, the conventional value (arXiv:cond-mat/9604124), which we take at the phonons' root mean square energy", "program": "dft", "known_error": "In our tests on 39 superconductors it gave 0.3 to 5.5 times the measured transition temperature, and typically 1.3 times, on 20 its λ was typically 1.5 times the value inferred from experiment, and a few metals that hardly superconduct, or don't, got transitions of up to 12 K."}, "notes": ["The mesh of phonons stands for a supercell 12 Å wide. The electrons' smearing of 0.4 eV, with which the phonons were calculated, can hide a weak charge-density wave. For the sums over the Fermi surface, the phonons and their coupling were interpolated onto a much denser mesh.", "In our test, V and two compounds of Ni got three to five times their measured transitions, and other crystals that are rich in V, Cr or Ni may too.", "A transition temperature of zero means that none was found down to 0.1 K.", "Our own script gets the gap at 0 K, which is Δ and not 2Δ, from the isotropic transition by Mitrović's fit, the coherence length from that gap, and the penetration depth from λ and the plasma energy, as means over directions for a crystal without defects."], "caution": "Some of these results are doubtful; see the notes after them.", "structure": {"cell": {"a": 4.267, "b": 5.592, "c": 8.314}, "sites": [["Y", "4i", 0, 0, 0.2972], ["Ni", "4g", 0, 0.2881, 0], ["Sn", "2b", 0, 0.5, 0.5]], "relaxed_in": "r²SCAN", "starting_structure": "a calculated one from the Materials Project"}, "values": {"electron_phonon_coupling_lambda": 0.41, "lambda_by_the_element_that_moves": {"Y": 0.16, "Ni": 0.16, "Sn": 0.09}, "three_lowest_branches_share_of_lambda_percent": 42, "most_strongly_coupled_share_of_the_zone_that_gives_half_of_lambda_percent": 39, "superconducting_temperature_K": 0.26, "superconducting_temperature_at_other_mu_star_K": {"0.10": 0.6, "0.16": 0}, "superconducting_temperature_anisotropic_K": 0.39, "superconducting_temperature_by_mcmillans_formula_K": 0.3, "superconducting_temperature_by_allen_and_dynes_formula_K": 0.31, "superconducting_gap_meV": 0.039, "london_penetration_depth_nm": 64, "coherence_length_nm": 1500, "sommerfeld_coefficient_with_phonon_enhancement_mJ_per_K2_per_mol_of_formula_units": 11, "states_of_both_spins_at_fermi_level_per_eV_per_atom": 0.64, "plasma_energy_eV": 3.6, "root_mean_square_fermi_speed_1e6_m_per_s": 0.4, "coupling_weighted_logarithmic_mean_phonon_energy_meV": 12, "coupling_weighted_root_mean_square_phonon_energy_meV": 15, "lambda_times_mean_square_phonon_energy_meV2": 87, "phonon_energy_below_which_half_of_lambda_lies_meV": 13, "highest_phonon_energy_meV": 26}, "ground_state": {"method": "r²SCAN", "program": "dft", "energy_above_hull_meV_per_atom": 19, "magnetic_order": "none"}, "notes_on_the_results": {"notes": ["The anisotropic transition temperature is from equations that let the gap vary over the Fermi surface, and follow the density of states away from the Fermi level. At a quarter of that temperature, the middle 90% of the states at the Fermi level have gaps of 0.024 to 0.078 meV, a spread of 108% of their mean. With a transition under 1 K, that spread is unsure, and isn't among the values.", "With an eighth of the points on the mesh for the Fermi surface, λ comes out within 1%, and the transition within 0.1 K. The full mesh's density of states is within 3% of the converged one. The phonons' own mesh wasn't refined. At q = (0, 0.5, 0.5) and q = (0.5, 0, 0.5) in the reciprocal axes of the cell that is given, where a distortion would double the primitive cell, the phonons are merely interpolated, so an instability there could be missed."]}, "run_times": {"this_property": ["r²SCAN single point, 2 runs (5 atoms): 4 s (96 k-points) and 11 s (864 k-points) on 4 vCPUs (AMD EPYC).", "r²SCAN relaxation (5 atoms, 576 k-points, 2 steps): 26 s on 16 vCPUs (Intel Xeon).", "r²SCAN DFPT electron–phonon coupling with its ground state, Boltzmann resistivity and Eliashberg equations (5 atoms, 432 k-points, 16-point q-mesh, 8,192-point fine k- and q-mesh): 68 min on 60 vCPUs (Intel Xeon).", "Together these used 68 vCPU-hours."]}}